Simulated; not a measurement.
{"formula": "Zr3TaC4", "space_group": "Pm-3m", "property": "Bader charges", "method": {"name": "r²SCAN, with Bader's analysis of the density", "program": "our DFT code", "known_error": "In our tests on over 100 crystals, our DFT code's and VASP's mean charges of an element differed by 0.01 e in the median, and by about 0.3 e at most, in perchlorates, where our DFT code's match a calculation with all the electrons."}, "notes": ["A Bader charge is not an oxidation state: in a salt it's usually smaller, and in an alloy it also counts how the atoms share the space.", "Our own script averages the atoms' charges, and gives any maximum of the density on a bond between two like atoms of a non-metal or metalloid to those atoms.", "Electrons between the atoms, as in an electride, count as an atom's unless the density has a maximum there.", "The values leave out spin–orbit coupling."], "caution": "The crystal's structure or ground state is in some doubt; see the notes after the results.", "structure": {"cell": {"a": 4.64}, "sites": [["Zr", "3c", 0, 0.5, 0.5], ["Ta", "1a", 0, 0, 0], ["C", "1b", 0.5, 0.5, 0.5], ["C", "3d", 0.5, 0, 0]], "relaxed_in": "r²SCAN", "starting_structure": "a calculated one, made by putting other elements into a structure from the Materials Project or the Crystallography Open Database and relaxing it with the learned potential PET-OMat"}, "values": {"mean_charges_e": {"Zr": 2.01, "Ta": 1.98, "C": -2.0}, "mean_basin_volumes_Å3": {"Zr": 11.1, "Ta": 12.1, "C": 13.7}}, "ground_state": {"method": "r²SCAN", "program": "our DFT code", "energy_above_hull_meV_per_atom": 26, "magnetic_order": "none"}, "notes_on_the_results": {"notes": ["The remaining notes are on the crystal's structure and ground state.", "Another structure of this formula, one from Alexandria in space group Cmmm, lies 25 meV per atom below the crystal."]}, "run_times": {"this_property": ["Our DFT code, r²SCAN single point with Bader charges (8 atoms, 864 k-points): 10 s on 4 vCPUs (AMD EPYC)."]}}